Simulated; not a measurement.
{"formula": "CuZn2(PO4)2", "space_group": "P-1", "property": "lattice thermal conductivity", "of": {"temperature_K": 600}, "method": {"name": "the phonons' Boltzmann equation with three-phonon, four-phonon and isotope scattering but none by spins, and wave-like tunnelling between branches, on forces from r²SCAN", "program": "The DFT code, phono3py 4.13 and FourPhonon 1.3, with our own scripts for the force constants", "known_error": "In our test of r²SCAN near 300 K on 7 crystals with such strongly damped phonons, it was typically a factor of 1.4 from the measured value, and mostly too low. None of those was a metal or a magnet, or held hydrogen."}, "notes": ["The crystal is taken as perfectly ordered, and any mixing of its elements on one kind of site, as in a solid solution, would usually lower the conductivity, and greatly if their masses differ widely.", "The conductivity is a mean over directions, for the perfect lattice as it is at 0 K, whether or not that survives to this temperature.", "The force constants were fitted to the forces in 70 randomly displaced supercells, with Born charges found by perturbation theory with PBEsol+U, on the crystal as relaxed in that, with a U of 7 eV on Cu.", "The forces are those of the antiferromagnetic state that was calculated, at 0 K. Heat that the spins carry is left out, and so is their scattering of phonons. That scattering would lower the lattice's part, above all where the spins are disordered. In our test at 300 K, MnF₂, MnO and MnTe, and NiO and Fe₂O₃ with a U, came out at 0.7 to 1.4 times their measured conductivities, but Cr₂O₃ at 3.4 times.", "The strongest bonds set the cubic forces' share, which says little of a loosely held atom.", "The carriers' medians are weighted by the heat that each mode carries, and that of the free path needn't be the product of the other two. These medians follow whichever modes still carry the heat, so more scattering can raise them.", "Branches are counted from the lowest at each wavevector.", "The phonons' mesh has 693 wavevectors, and a listed mode's share of the heat is that of all its equivalent wavevectors together. The modes nearest Γ also stand for the longer waves that the mesh misses, so their shares, and those of the lowest frequencies, depend on the mesh.", "Tunnelling between branches is in the conductivity, and is left out of the shares of the heat and of the medians.", "An element's sites are numbered in the order in which the structure lists them.", "The heat capacity and the diffusivity too are the vibrations' alone.", "Wavevectors q are in the reciprocal axes of the conventional cell.", "The remaining notes are on the crystal's structure and ground state.", "r²SCAN can choose the wrong magnetic order, or give one to a crystal that really has none."], "caution": "Some of these results are doubtful; see the notes after them.", "values": {"conductivity_W_per_m_K": 3.5, "conductivity_by_axis_W_per_m_K": {"a": 4.3, "b": 3.5, "c": 2.8}, "principal_conductivities_W_per_m_K": [2.6, 3.5, 4.4], "isotopically_pure_conductivity_W_per_m_K": 3.5, "conductivity_in_100_nm_grains_W_per_m_K": 2.7, "conductivity_by_axis_within_one_100_nm_grain_W_per_m_K": {"a": 3.3, "b": 2.7, "c": 2.3}, "frequency_below_which_heat_is_carried_in_100_nm_grains_cm-1": {"50%": 75, "90%": 220}, "percent_of_heat_by_the_lowest_three_branches_in_100_nm_grains": 75, "lattice_thermal_diffusivity_mm2_per_s": 1.1, "isochoric_heat_capacity_MJ_per_m3_K": 3.28, "heat_carriers": {"median_free_path_nm": 20, "median_speed_km_per_s": 2.9, "median_lifetime_ps": 4.9, "percent_of_heat_capacity_that_carries_half_the_heat": 0.6}, "frequency_below_which_heat_is_carried_cm-1": {"50%": 61, "90%": 181}, "percent_of_heat_by_frequency_cm-1": {"0 to 50": 38, "50 to 100": 39, "100 to 150": 10, "150 to 200": 5, "200 to 250": 2, "250 to 300": 1, "300 to 350": 0, "over 350": 5}, "percent_of_heat_by_branch": {"1": 29, "2": 30, "3": 22, "4": 2, "5": 1, "6": 2, "7 to 39": 13}, "modes_that_carry_the_most_heat": [{"branch": 2, "at": "q = (1/11, 0, 0)", "equivalent_wavevectors": 2, "frequency_cm-1": 25, "speed_km_per_s": 3.7, "lifetime_ps": 44, "percent_of_heat": 2.6}, {"branch": 1, "at": "q = (0, 1/9, 0)", "equivalent_wavevectors": 2, "frequency_cm-1": 24, "speed_km_per_s": 3.1, "lifetime_ps": 50, "percent_of_heat": 2.5}, {"branch": 2, "at": "q = (0, 0, 1/7)", "equivalent_wavevectors": 2, "frequency_cm-1": 27, "speed_km_per_s": 3.7, "lifetime_ps": 33, "percent_of_heat": 2.4}, {"branch": 3, "at": "q = (1/11, 1/9, 0)", "equivalent_wavevectors": 2, "frequency_cm-1": 51, "speed_km_per_s": 5.9, "lifetime_ps": 13, "percent_of_heat": 2.3}, {"branch": 1, "at": "q = (1/11, 0, 0)", "equivalent_wavevectors": 2, "frequency_cm-1": 19, "speed_km_per_s": 3.0, "lifetime_ps": 60, "percent_of_heat": 2.3}, {"branch": 3, "at": "q = (1/11, 0, 0)", "equivalent_wavevectors": 2, "frequency_cm-1": 48, "speed_km_per_s": 7.1, "lifetime_ps": 11, "percent_of_heat": 2.3}, {"branch": 1, "at": "q = (1/11, 1/9, 0)", "equivalent_wavevectors": 2, "frequency_cm-1": 22, "speed_km_per_s": 2.7, "lifetime_ps": 57, "percent_of_heat": 2.1}, {"branch": 3, "at": "q = (0, 1/9, 0)", "equivalent_wavevectors": 2, "frequency_cm-1": 44, "speed_km_per_s": 5.8, "lifetime_ps": 11, "percent_of_heat": 1.9}], "heat_capacity_weighted_anharmonic_linewidth_percent_of_frequency": 4.0, "cubic_forces_at_classical_thermal_displacements_percent_of_harmonic": 20, "four_phonon_percent_of_heat_carrying_phonons_scattering": 13, "tunnelling_percent_of_conductivity": 13}, "structure": {"cell": {"a": 4.861, "b": 5.207, "c": 6.483, "alpha": 71.48, "beta": 86.68, "gamma": 67.84}, "sites": [["Cu", "1a", 0, 0, 0], ["Zn", "2i", 0.2816, 0.2492, 0.3092], ["P", "2i", 0.3579, 0.3556, 0.7742], ["O", "2i", 0.1452, 0.6662, 0.6593], ["O", "2i", 0.2338, 0.225, 0.9916], ["O", "2i", 0.3358, 0.6379, 0.1727], ["O", "2i", 0.401, 0.1556, 0.633]], "relaxed_in": "r²SCAN", "starting_structure": "a calculated one from the Open Quantum Materials Database"}, "ground_state": {"method": "r²SCAN", "program": "dft", "energy_above_hull_meV_per_atom": 0, "magnetic_order": "antiferromagnetic", "kind_of_order_is_decided_in_this_method": false}, "notes_on_the_results": {"notes": ["The direction of the lowest principal value lies 14° from the normal to a and b.", "The conductivity would be 14% higher without four-phonon scattering, and unchanged in the relaxation-time approximation.", "Our own correction for the longest sound waves, which phono3py's mesh samples poorly, gives 13% of the conductivity.", "The grains' walls are taken to scatter every phonon. The conductivity in grains includes 0.46 W/(m K) of tunnelling, which was calculated again with the walls' scattering added to the modes' widths. The values by axis within one grain include tunnelling.", "Tunnelling isn't calculated again for the mean values without four-phonon scattering and with one isotope of each element, but is held at 0.46 W/(m K).", "By the fitted force constants, the lowest optical mode at Γ is 110 cm⁻¹, with 60% of its kinetic energy on Zn and 32% on O (14% on O1 and 14% on O4); and the lowest mode of the waves that double the cell, at q = (0, 0, 1/2), is 59 cm⁻¹, with 40% of its kinetic energy on Zn, 27% on O, 20% on Cu and 13% on P. A mode can be low because its atoms are heavy, so these shares needn't show which atom is held most loosely.", "At 600 K its phonons are strongly damped. Heat then also shifts their frequencies, which is left out, and can change the value by a third or more.", "A separate calculation of its harmonic spectrum, by frozen waves, found no imaginary mode at its own wavevectors.", "The remaining notes are on the crystal's structure and ground state.", "The magnetic order is undecided, since the lowest states are too close to rank with confidence.", "The gap depends on the order: in r²SCAN and on the same k-points, another state, with a net moment of 1.0 μB per formula unit, has a gap that is 0.11 eV narrower.", "Without a U, the gap in r²SCAN of a compound with moments on an open d shell can be several times too narrow."]}, "run_times": {"this_property": ["Drawing of randomly displaced supercells: 3 s on 4 vCPUs (AMD EPYC).", "r²SCAN single point, 74 runs (spin-polarised): from 20 s (78 atoms, 2×2×2 k-mesh) to 1.7 min (130 atoms, 2×2×2 k-mesh) on 16 vCPUs (AMD EPYC), summing to 57 min.", "PBEsol+U single point, 3 runs (26 atoms, spin-polarised): from 7 s (36 k-points) to 20 s (150 k-points) on 16 vCPUs (AMD EPYC), summing to 35 s.", "PBEsol+U search for the lowest filling of the orbitals (26 atoms, 12 k-points, spin-polarised, light settings): 19 s on 4 vCPUs (AMD EPYC).", "PBEsol+U relaxation (26 atoms, 36 k-points, spin-polarised, 7 steps): 18 s on 16 vCPUs (AMD EPYC).", "PBEsol+U single point with band energies, 3 runs (26 atoms, 150 k-points, spin-polarised): from 22 s (bands at 15 k-points) to 46 s (bands at 156 k-points) on 16 vCPUs (AMD EPYC), summing to 97 s.", "PBEsol+U DFPT permittivity and Born charges with their ground state (26 atoms, 64 k-points, further k-points of its own for the field's response, spin-polarised): 53 s on 16 vCPUs (AMD EPYC).", "phono3py and FourPhonon, phonon Boltzmann transport with three-phonon scattering and randomly sampled four-phonon processes, after a fit of force constants to given forces (13 atoms, 693 three-phonon q-points): 13 min on 16 vCPUs (AMD EPYC).", "Together these used 20 vCPU-hours."]}}